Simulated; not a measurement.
{"series": "A free film of TiO2, 6 layers of cations thick, with 4 in each, at its crystal's own lattice, doped with 1 × (1 Si for Ti) in the cell", "what_changes": "the phase and its face", "about": "These values are gathered from the members' own records, and the series may have further members that aren't given here. A pair of members is compared in the methods that have both. The methods disagree on it if two put it in opposite orders, each by more than any stated margin, and it's otherwise too close to tell if one is within that margin. Signs are counted likewise. A percentage is null where the mean size is within the margin. Agreement between methods doesn't show that they're right.", "quantities": [{"quantity": "the segregation energy from the middle to the top layer, in eV for each atom of the first-named dopant", "methods_and_checks": ["Single points, in VASP unless another code is named, on r²SCAN+rVV10 structures that the learned potential PET-MAD searched, at 0 K with static nuclei. One-shot HSE06 is HSE06's energy and levels on r²SCAN+rVV10's orbitals, without self-consistency. Each member is in the lowest form that was found to keep its phase and its dopants' depth, and their sites in those needn't be alike. r²SCAN+rVV10's segregation energies, against 4 estimated from annealed surfaces (Y in ZrO2 and Al2O3, Ca in MgO and Mg in Al2O3): 143% off on average (our mark is 50%), and 3 are too large in size; 4 of 4 have the right sign. This missed our marks. Their trends across dopants, and the solution energies, are unchecked. A search with twice the effort, from another seed, found a lower form, by over 0.05 eV a cell, in 3 of 35 of the dopants' depths that keep their phase. The largest gain was 1.05 eV a cell, or 70% of their mean solution energy."], "members": [{"member": "anatase (I4₁/amd), (101)", "r²SCAN+rVV10": 0.047, "r²SCAN": 0.034, "PBEsol": 0.137, "LDA": 0.156, "one-shot HSE06": 0.032}, {"member": "rutile (P4₂/mnm), (110)", "r²SCAN+rVV10": -0.117, "r²SCAN": -0.124, "PBEsol": -0.042, "LDA": -0.038, "one-shot HSE06": -0.139}], "agreement": {"margin": 0.03, "all methods": {"on_each_member's_sign": {"agree": 2, "disagree": 0}, "on_each_pair's_order": {"agree": 1, "disagree": 0}}, "r²SCAN against r²SCAN+rVV10": {"on_each_member's_sign": {"agree": 2, "disagree": 0}, "on_each_pair's_order": {"agree": 1, "disagree": 0}, "mean_difference": -0.01, "mean_absolute_difference_as_percent_of_the_mean_size": 12.2, "mean_absolute_difference_in_changes_between_members_as_percent_of_their_mean_size": 3.7}, "PBEsol against r²SCAN+rVV10": {"on_each_member's_sign": {"agree": 2, "disagree": 0}, "on_each_pair's_order": {"agree": 1, "disagree": 0}, "mean_difference": 0.0825, "mean_absolute_difference_as_percent_of_the_mean_size": 100.6, "mean_absolute_difference_in_changes_between_members_as_percent_of_their_mean_size": 9.1}, "LDA against r²SCAN+rVV10": {"on_each_member's_sign": {"agree": 2, "disagree": 0}, "on_each_pair's_order": {"agree": 1, "disagree": 0}, "mean_difference": 0.094, "mean_absolute_difference_as_percent_of_the_mean_size": 114.6, "mean_absolute_difference_in_changes_between_members_as_percent_of_their_mean_size": 18.3}, "one-shot HSE06 against r²SCAN+rVV10": {"on_each_member's_sign": {"agree": 2, "disagree": 0}, "on_each_pair's_order": {"agree": 1, "disagree": 0}, "mean_difference": -0.0185, "mean_absolute_difference_as_percent_of_the_mean_size": 22.6, "mean_absolute_difference_in_changes_between_members_as_percent_of_their_mean_size": 4.3}}}, {"quantity": "the segregation energy from the middle to the second layer, in eV for each atom of the first-named dopant", "methods_and_checks": ["Single points, in VASP unless another code is named, on r²SCAN+rVV10 structures that the learned potential PET-MAD searched, at 0 K with static nuclei. One-shot HSE06 is HSE06's energy and levels on r²SCAN+rVV10's orbitals, without self-consistency. Each member is in the lowest form that was found to keep its phase and its dopants' depth, and their sites in those needn't be alike. r²SCAN+rVV10's segregation energies, against 4 estimated from annealed surfaces (Y in ZrO2 and Al2O3, Ca in MgO and Mg in Al2O3): 143% off on average (our mark is 50%), and 3 are too large in size; 4 of 4 have the right sign. This missed our marks. Their trends across dopants, and the solution energies, are unchecked. A search with twice the effort, from another seed, found a lower form, by over 0.05 eV a cell, in 3 of 35 of the dopants' depths that keep their phase. The largest gain was 1.05 eV a cell, or 70% of their mean solution energy."], "members": [{"member": "anatase (I4₁/amd), (101)", "r²SCAN+rVV10": -0.071, "r²SCAN": -0.077, "PBEsol": -0.07, "LDA": -0.069, "one-shot HSE06": -0.081}, {"member": "rutile (P4₂/mnm), (110)", "r²SCAN+rVV10": -0.072, "r²SCAN": -0.064, "PBEsol": -0.059, "LDA": -0.077, "one-shot HSE06": -0.061}], "agreement": {"margin": 0.03, "all methods": {"on_each_member's_sign": {"agree": 2, "disagree": 0}, "on_each_pair's_order": {"agree": 0, "disagree": 0, "too_close_to_tell": 1}}, "r²SCAN against r²SCAN+rVV10": {"on_each_member's_sign": {"agree": 2, "disagree": 0}, "on_each_pair's_order": {"agree": 0, "disagree": 0, "too_close_to_tell": 1}, "mean_difference": 0.001, "mean_absolute_difference_as_percent_of_the_mean_size": 9.8, "mean_absolute_difference_in_changes_between_members_as_percent_of_their_mean_size": null}, "PBEsol against r²SCAN+rVV10": {"on_each_member's_sign": {"agree": 2, "disagree": 0}, "on_each_pair's_order": {"agree": 0, "disagree": 0, "too_close_to_tell": 1}, "mean_difference": 0.007, "mean_absolute_difference_as_percent_of_the_mean_size": 9.8, "mean_absolute_difference_in_changes_between_members_as_percent_of_their_mean_size": null}, "LDA against r²SCAN+rVV10": {"on_each_member's_sign": {"agree": 2, "disagree": 0}, "on_each_pair's_order": {"agree": 0, "disagree": 0, "too_close_to_tell": 1}, "mean_difference": -0.0015, "mean_absolute_difference_as_percent_of_the_mean_size": 4.9, "mean_absolute_difference_in_changes_between_members_as_percent_of_their_mean_size": null}, "one-shot HSE06 against r²SCAN+rVV10": {"on_each_member's_sign": {"agree": 2, "disagree": 0}, "on_each_pair's_order": {"agree": 0, "disagree": 0, "too_close_to_tell": 1}, "mean_difference": 0.0005, "mean_absolute_difference_as_percent_of_the_mean_size": 14.7, "mean_absolute_difference_in_changes_between_members_as_percent_of_their_mean_size": null}}}, {"quantity": "the segregation energy from the second to the top layer, in eV for each atom of the first-named dopant", "methods_and_checks": ["Single points, in VASP unless another code is named, on r²SCAN+rVV10 structures that the learned potential PET-MAD searched, at 0 K with static nuclei. One-shot HSE06 is HSE06's energy and levels on r²SCAN+rVV10's orbitals, without self-consistency. Each member is in the lowest form that was found to keep its phase and its dopants' depth, and their sites in those needn't be alike. r²SCAN+rVV10's segregation energies, against 4 estimated from annealed surfaces (Y in ZrO2 and Al2O3, Ca in MgO and Mg in Al2O3): 143% off on average (our mark is 50%), and 3 are too large in size; 4 of 4 have the right sign. This missed our marks. Their trends across dopants, and the solution energies, are unchecked. A search with twice the effort, from another seed, found a lower form, by over 0.05 eV a cell, in 3 of 35 of the dopants' depths that keep their phase. The largest gain was 1.05 eV a cell, or 70% of their mean solution energy."], "members": [{"member": "anatase (I4₁/amd), (101)", "r²SCAN+rVV10": 0.119, "r²SCAN": 0.111, "PBEsol": 0.207, "LDA": 0.224, "one-shot HSE06": 0.113}, {"member": "rutile (P4₂/mnm), (110)", "r²SCAN+rVV10": -0.045, "r²SCAN": -0.06, "PBEsol": 0.017, "LDA": 0.039, "one-shot HSE06": -0.079}], "agreement": {"margin": 0.03, "all methods": {"on_each_member's_sign": {"agree": 1, "disagree": 1}, "on_each_pair's_order": {"agree": 1, "disagree": 0}}, "r²SCAN against r²SCAN+rVV10": {"on_each_member's_sign": {"agree": 2, "disagree": 0}, "on_each_pair's_order": {"agree": 1, "disagree": 0}, "mean_difference": -0.0115, "mean_absolute_difference_as_percent_of_the_mean_size": 14.0, "mean_absolute_difference_in_changes_between_members_as_percent_of_their_mean_size": 4.3}, "PBEsol against r²SCAN+rVV10": {"on_each_member's_sign": {"agree": 1, "disagree": 0, "too_close_to_tell": 1}, "on_each_pair's_order": {"agree": 1, "disagree": 0}, "mean_difference": 0.075, "mean_absolute_difference_as_percent_of_the_mean_size": 91.5, "mean_absolute_difference_in_changes_between_members_as_percent_of_their_mean_size": 15.9}, "LDA against r²SCAN+rVV10": {"on_each_member's_sign": {"agree": 1, "disagree": 1}, "on_each_pair's_order": {"agree": 1, "disagree": 0}, "mean_difference": 0.0945, "mean_absolute_difference_as_percent_of_the_mean_size": 115.2, "mean_absolute_difference_in_changes_between_members_as_percent_of_their_mean_size": 12.8}, "one-shot HSE06 against r²SCAN+rVV10": {"on_each_member's_sign": {"agree": 2, "disagree": 0}, "on_each_pair's_order": {"agree": 1, "disagree": 0}, "mean_difference": -0.02, "mean_absolute_difference_as_percent_of_the_mean_size": 24.4, "mean_absolute_difference_in_changes_between_members_as_percent_of_their_mean_size": 17.1}}}, {"quantity": "the solution energy in the middle, against the dopants' and the host's own compounds, in eV for each atom of the first-named dopant", "methods_and_checks": ["Single points, in VASP unless another code is named, on r²SCAN+rVV10 structures that the learned potential PET-MAD searched, at 0 K with static nuclei. One-shot HSE06 is HSE06's energy and levels on r²SCAN+rVV10's orbitals, without self-consistency. Each member is in the lowest form that was found to keep its phase and its dopants' depth, and their sites in those needn't be alike. r²SCAN+rVV10's segregation energies, against 4 estimated from annealed surfaces (Y in ZrO2 and Al2O3, Ca in MgO and Mg in Al2O3): 143% off on average (our mark is 50%), and 3 are too large in size; 4 of 4 have the right sign. This missed our marks. Their trends across dopants, and the solution energies, are unchecked. A search with twice the effort, from another seed, found a lower form, by over 0.05 eV a cell, in 3 of 35 of the dopants' depths that keep their phase. The largest gain was 1.05 eV a cell, or 70% of their mean solution energy."], "members": [{"member": "anatase (I4₁/amd), (101)", "r²SCAN+rVV10": 0.893, "r²SCAN": 1.042, "PBEsol": 0.738, "LDA": 0.596, "one-shot HSE06": 1.217}, {"member": "rutile (P4₂/mnm), (110)", "r²SCAN+rVV10": 1.059, "r²SCAN": 1.201, "PBEsol": 0.893, "LDA": 0.804, "one-shot HSE06": 1.412}], "agreement": {"margin": 0.03, "all methods": {"on_each_member's_sign": {"agree": 2, "disagree": 0}, "on_each_pair's_order": {"agree": 1, "disagree": 0}}, "r²SCAN against r²SCAN+rVV10": {"on_each_member's_sign": {"agree": 2, "disagree": 0}, "on_each_pair's_order": {"agree": 1, "disagree": 0}, "mean_difference": 0.146, "mean_absolute_difference_as_percent_of_the_mean_size": 14.9, "mean_absolute_difference_in_changes_between_members_as_percent_of_their_mean_size": 4.2}, "PBEsol against r²SCAN+rVV10": {"on_each_member's_sign": {"agree": 2, "disagree": 0}, "on_each_pair's_order": {"agree": 1, "disagree": 0}, "mean_difference": -0.16, "mean_absolute_difference_as_percent_of_the_mean_size": 16.4, "mean_absolute_difference_in_changes_between_members_as_percent_of_their_mean_size": 6.6}, "LDA against r²SCAN+rVV10": {"on_each_member's_sign": {"agree": 2, "disagree": 0}, "on_each_pair's_order": {"agree": 1, "disagree": 0}, "mean_difference": -0.276, "mean_absolute_difference_as_percent_of_the_mean_size": 28.3, "mean_absolute_difference_in_changes_between_members_as_percent_of_their_mean_size": 25.3}, "one-shot HSE06 against r²SCAN+rVV10": {"on_each_member's_sign": {"agree": 2, "disagree": 0}, "on_each_pair's_order": {"agree": 1, "disagree": 0}, "mean_difference": 0.339, "mean_absolute_difference_as_percent_of_the_mean_size": 34.7, "mean_absolute_difference_in_changes_between_members_as_percent_of_their_mean_size": 17.5}}}, {"quantity": "the solution energy in the top layer, against the dopants' and the host's own compounds, in eV for each atom of the first-named dopant", "methods_and_checks": ["Single points, in VASP unless another code is named, on r²SCAN+rVV10 structures that the learned potential PET-MAD searched, at 0 K with static nuclei. One-shot HSE06 is HSE06's energy and levels on r²SCAN+rVV10's orbitals, without self-consistency. Each member is in the lowest form that was found to keep its phase and its dopants' depth, and their sites in those needn't be alike. r²SCAN+rVV10's segregation energies, against 4 estimated from annealed surfaces (Y in ZrO2 and Al2O3, Ca in MgO and Mg in Al2O3): 143% off on average (our mark is 50%), and 3 are too large in size; 4 of 4 have the right sign. This missed our marks. Their trends across dopants, and the solution energies, are unchecked. A search with twice the effort, from another seed, found a lower form, by over 0.05 eV a cell, in 3 of 35 of the dopants' depths that keep their phase. The largest gain was 1.05 eV a cell, or 70% of their mean solution energy."], "members": [{"member": "anatase (I4₁/amd), (101)", "r²SCAN+rVV10": 0.94, "r²SCAN": 1.075, "PBEsol": 0.875, "LDA": 0.752, "one-shot HSE06": 1.249}, {"member": "rutile (P4₂/mnm), (110)", "r²SCAN+rVV10": 0.942, "r²SCAN": 1.077, "PBEsol": 0.851, "LDA": 0.766, "one-shot HSE06": 1.273}], "agreement": {"margin": 0.03, "all methods": {"on_each_member's_sign": {"agree": 2, "disagree": 0}, "on_each_pair's_order": {"agree": 0, "disagree": 0, "too_close_to_tell": 1}}, "r²SCAN against r²SCAN+rVV10": {"on_each_member's_sign": {"agree": 2, "disagree": 0}, "on_each_pair's_order": {"agree": 0, "disagree": 0, "too_close_to_tell": 1}, "mean_difference": 0.135, "mean_absolute_difference_as_percent_of_the_mean_size": 14.3, "mean_absolute_difference_in_changes_between_members_as_percent_of_their_mean_size": null}, "PBEsol against r²SCAN+rVV10": {"on_each_member's_sign": {"agree": 2, "disagree": 0}, "on_each_pair's_order": {"agree": 0, "disagree": 0, "too_close_to_tell": 1}, "mean_difference": -0.078, "mean_absolute_difference_as_percent_of_the_mean_size": 8.3, "mean_absolute_difference_in_changes_between_members_as_percent_of_their_mean_size": null}, "LDA against r²SCAN+rVV10": {"on_each_member's_sign": {"agree": 2, "disagree": 0}, "on_each_pair's_order": {"agree": 0, "disagree": 0, "too_close_to_tell": 1}, "mean_difference": -0.182, "mean_absolute_difference_as_percent_of_the_mean_size": 19.3, "mean_absolute_difference_in_changes_between_members_as_percent_of_their_mean_size": null}, "one-shot HSE06 against r²SCAN+rVV10": {"on_each_member's_sign": {"agree": 2, "disagree": 0}, "on_each_pair's_order": {"agree": 0, "disagree": 0, "too_close_to_tell": 1}, "mean_difference": 0.32, "mean_absolute_difference_as_percent_of_the_mean_size": 34.0, "mean_absolute_difference_in_changes_between_members_as_percent_of_their_mean_size": null}}}, {"quantity": "the change in the top's vacuum level over the bottom's, with the dopants in the top layer, in eV", "methods_and_checks": ["Single points, in VASP unless another code is named, on r²SCAN+rVV10 structures that the learned potential PET-MAD searched, at 0 K with static nuclei. One-shot HSE06 is HSE06's energy and levels on r²SCAN+rVV10's orbitals, without self-consistency. Each member is in the lowest form that was found to keep its phase and its dopants' depth, and their sites in those needn't be alike. It hasn't been checked against measurements. A search with twice the effort, from another seed, found a lower form, by over 0.05 eV a cell, in 3 of 35 of the dopants' depths that keep their phase. The largest gain was 1.05 eV a cell, or 70% of their mean solution energy. A doped film often has several nearly tied forms, and which is lowest can change the vacuum's step by 1 eV, or as much as its whole size."], "members": [{"member": "anatase (I4₁/amd), (101)", "r²SCAN+rVV10": 0.19, "r²SCAN": 0.19, "PBEsol": 0.18, "LDA": 0.17}, {"member": "rutile (P4₂/mnm), (110)", "r²SCAN+rVV10": 0.1, "r²SCAN": 0.1, "PBEsol": 0.1, "LDA": 0.09}], "agreement": {"margin": 0.05, "all methods": {"on_each_member's_sign": {"agree": 2, "disagree": 0}, "on_each_pair's_order": {"agree": 1, "disagree": 0}}, "r²SCAN against r²SCAN+rVV10": {"on_each_member's_sign": {"agree": 2, "disagree": 0}, "on_each_pair's_order": {"agree": 1, "disagree": 0}, "mean_difference": 0.0, "mean_absolute_difference_as_percent_of_the_mean_size": 0.0, "mean_absolute_difference_in_changes_between_members_as_percent_of_their_mean_size": 0.0}, "PBEsol against r²SCAN+rVV10": {"on_each_member's_sign": {"agree": 2, "disagree": 0}, "on_each_pair's_order": {"agree": 1, "disagree": 0}, "mean_difference": -0.005, "mean_absolute_difference_as_percent_of_the_mean_size": 3.4, "mean_absolute_difference_in_changes_between_members_as_percent_of_their_mean_size": 11.1}, "LDA against r²SCAN+rVV10": {"on_each_member's_sign": {"agree": 2, "disagree": 0}, "on_each_pair's_order": {"agree": 1, "disagree": 0}, "mean_difference": -0.015, "mean_absolute_difference_as_percent_of_the_mean_size": 10.3, "mean_absolute_difference_in_changes_between_members_as_percent_of_their_mean_size": 11.1}}}]}